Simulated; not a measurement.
{"formula": "TiSnS4", "space_group": "P2/m", "property": "orbital make-up of the electronic states", "method": {"name": "r²SCAN+rVV10, with Löwdin's projections of the states", "program": "our DFT code", "known_error": "In our tests on 61 crystals, our DFT code and VASP agreed within 0.05 eV on a centre and 1 point on a share nine times in ten, but another choice of orbitals often changes a share by 10 to 60% of itself, and typically moves a centre by 0.1 eV, or by 0.3 for an early metal's d and 0.7 for a metal's p."}, "notes": ["Our DFT code projects the states on free atoms' orbitals, made orthogonal by Löwdin's method, and our own script averages over energy, so counts and shares are approximate.", "A shell's centre is the mean energy of the middle 80% of its filled states, over all its element's atoms, and its marks are the means around their 10% and 90% points. Its count includes its share of the bonds, so a formally empty shell has one too.", "Energies are from the Fermi level, and states are counted down to −17 eV. A shell may have gaps between its marks, so its centre is a mean and needn't be a level. Weight in a distant band can pull a mark far out, and the centre too.", "Densities of states are of both spins, and are converged to about 5%, except beside narrow peaks and in dips. Those at the Fermi level are averaged over about 0.1 eV, so beside a steep edge they take in its tail.", "The rest of the states lies in shells that aren't named, such as most elements' outer s, or in no orbital, as between the atoms. Most metals' empty p shells aren't projected on, so their neighbours' counts and shares take in part of that weight.", "These states are calculated without spin–orbit coupling, which would split Sn 5p."], "caution": "The crystal's structure or ground state is in some doubt; see the notes after the results.", "structure": {"cell": {"a": 6.24, "b": 3.535, "c": 5.831, "beta": 88.96}, "sites": [["Ti", "1a", 0, 0, 0], ["Sn", "1e", 0.5, 0.5, 0], ["S", "2m", 0.3207, 0, 0.2468], ["S", "2n", 0.1543, 0.5, 0.7594]], "relaxed_in": "r²SCAN+rVV10", "starting_structure": "a calculated one from the Open Quantum Materials Database"}, "values": {"filled_shells": {"Ti 3d": {"electrons_per_atom": 2.5, "centre_eV": -2.81, "lower_mark_eV": null, "upper_mark_eV": -1.2}, "Sn 5s": {"electrons_per_atom": 1.1, "centre_eV": -8.29, "lower_mark_eV": -14.0, "upper_mark_eV": -5.5}, "Sn 5p": {"electrons_per_atom": 2.0, "centre_eV": null, "lower_mark_eV": null, "upper_mark_eV": -2.4}, "S 3p": {"electrons_per_atom": 4.6, "centre_eV": -2.46, "lower_mark_eV": -4.9, "upper_mark_eV": -0.8}}, "states_at_the_fermi_level_per_eV_per_atom": 0.059, "mean_states_per_eV_per_atom_in_ranges_from_the_fermi_level": {"−1.5 to 0 eV": 0.66, "−0.3 to 0 eV": 0.16, "0 to 0.3 eV": 0.037, "0 to 1.5 eV": 0.35}, "shares_at_the_fermi_level_percent": {"S 3p": 85, "Ti 3d": 8, "Sn 5s": 5, "the rest": 2}, "states_at_the_fermi_level_per_eV_per_atom_of_its_element": {"Ti 3d": 0.028, "Sn 5s": 0.016, "Sn 5p": 0.001, "S 3p": 0.076}}, "ground_state": {"method": "r²SCAN+rVV10", "program": "our DFT code", "energy_above_hull_meV_per_atom": 73, "magnetic_order": "none"}, "notes_on_the_results": {"notes": ["Part of Sn 5p lies far down, among the s bands, which pull its lower mark down to −13.0 eV, and can pull its centre too, which comes out at −6.57 eV, so neither is given as a value.", "Part of Ti 3d lies far down, among the s bands, which pull its lower mark down to −7.8 eV, so that isn't given as a value.", "Within 1.5 eV of the Fermi level the density of states, per eV and atom and averaged over about 0.1 eV, is highest (1.10) at −1.10 eV. Within 1.5 eV of the Fermi level it is lowest (0.034) at +0.10 eV.", "The remaining notes are on the crystal's structure and ground state.", "The crystal's relaxation moved far from the starting structure.", "The ground state's bands, in r²SCAN+rVV10, touch or overlap only slightly, and that functional can close a real gap."]}, "run_times": {"this_property": ["Our DFT code, r²SCAN+rVV10 single point with density of states (6 atoms, 360 k-points, 2,299-point k-mesh for the density of states): 13 s on 16 vCPUs (AMD EPYC)."]}}